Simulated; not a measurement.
{"formula": "Ta2O5", "space_group": "C2/m", "property": "core-level binding energy in X-ray photoemission", "of": {"line": "Ta 4f7/2"}, "method": {"name": "HSE06 without the valence electrons' spin–orbit coupling, with a core electron taken out of one atom in a supercell of 63 atoms, and the valence electrons relaxed (ΔSCF)", "program": "dft", "known_error": "In our tests without moments, this calculation in HSE06 put 15 measured lines of elements past Ti too low by 0.4 to 2.8 eV, so only differences between one element's crystals should be set against measurements."}, "notes": ["The hole leaves the supercell charged. The DFT code adds 0.46 eV for its periodic images, with the electrons' permittivity of 4.3 to 5.5 that it gives in r²SCAN.", "Counted from the valence band's top, an energy tells as much of that top as of the atom's charge, and a spectrum that is counted from the Fermi level would lie higher.", "By the DFT code's own estimate, its PAW data for the atom with the hole could move these energies by up to 0.25 eV.", "The energies are the calculation's own, with no measured line to set their scale. In the supercell, the DFT code's search for a lower state of the electrons was off. Satellites, vibrations and surfaces are left out.", "The remaining notes are on the crystal's structure and ground state.", "The gap in r²SCAN is typically 20 to 30% too narrow, by our tests."], "caution": "The crystal's structure or ground state is in some doubt; see the notes after the results.", "values": {"binding_energy_from_the_valence_band_top_eV": 23.13, "counted_from": "the valence band's top"}, "structure": {"cell": {"a": 12.996, "b": 3.836, "c": 3.879, "beta": 90.36}, "sites": [["Ta", "4i", 0.1459, 0, 0.0296], ["O", "2a", 0, 0, 0], ["O", "4i", 0.1491, 0, 0.5081], ["O", "4i", 0.3148, 0, 0.9983]], "relaxed_in": "r²SCAN", "starting_structure": "a calculated one from the Open Quantum Materials Database"}, "ground_state": {"method": "r²SCAN", "program": "dft", "energy_above_hull_meV_per_atom": 14, "magnetic_order": "none"}, "notes_on_the_results": {"notes": ["The same calculation in plain r²SCAN gives 24.25 eV. Part of that difference is the core's own, and alike in all of the element's crystals.", "The remaining notes are on the crystal's structure and ground state.", "The crystal lies 14 meV per atom above another structure of this formula, one built by analogy with a form of Nb₂O₅, in space group C2/c."]}, "run_times": {"this_property": ["HSE06 single point (7 atoms, 81 k-points): 8 s on 16 vCPUs (AMD EPYC).", "r²SCAN DFPT permittivity and Born charges with their ground state (7 atoms, 216 k-points, further k-points of its own for the field's response): 10 s on 16 vCPUs (AMD EPYC).", "pydefect, image-charge correction: 3 s on 4 vCPUs (AMD EPYC).", "HSE06 ΔSCF core-level binding energy from a ground state and a spin-polarised core-hole run (63 atoms, 9 k-points): 34 min on 16 vCPUs (AMD EPYC).", "r²SCAN single point (7 atoms, 81 k-points): 7 s on 4 vCPUs (AMD EPYC).", "r²SCAN ΔSCF core-level binding energy from a ground state and a spin-polarised core-hole run (63 atoms, 9 k-points): 61 s on 16 vCPUs (AMD EPYC).", "Together these used 9.4 vCPU-hours."]}}